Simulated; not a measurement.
{"what": "The passage of one Sc atom through monolayer GaSe with one Se vacancy in the upper face.", "series": ["Metals through monolayer GaSe with one Se vacancy in the upper face (the metal changes)", "Sc through openings in monolayer GaSe (the opening changes)", "Sc through sheets with one chalcogen vacancy in the upper face (the sheet changes)"], "method": "Plane-wave PAW DFT in our DFT code, with a smooth cutoff about 450 eV, Gaussian smearing of 0.01 eV, a dipole correction and a search for lower electronic states at each minimum and top. Structures, and every value that names no other method, are from r²SCAN+rVV10 on Γ alone, at its own lattice constant. The values of HSE06+rVV10, rev-vdW-DF2, RPBE are single points at those structures, and not their own minima or saddles. HSE06's rVV10 has our DFT code's own fitted damping. RPBE has no dispersion. Each value under energies includes the change that r²SCAN+rVV10 gave on a Γ-centred 3×3 k-mesh. The periodic cell is neutral, with one guest, and the sheet free-standing, with no substrate, metal film or field. Energies are static, with no zero-point or thermal terms, and with collinear spin and no spin–orbit coupling.", "search": "The learned potential PET-MAD-S 1.6 proposed the structures: it dropped the atom on up to ten spots of each face (or of one, where they're alike) and put it at 16 random places in the sheet, all within 2.8 Å of the defect's middle, and relaxed 14 ways through, of which 1 had its minima relaxed in DFT. The minima and tops given here were then relaxed in r²SCAN+rVV10, with every atom free and the cell fixed, the tops by a climbing elastic band. The atom was also dropped into the widest channel in r²SCAN+rVV10 itself. The path is the lowest over all those hops, which may be joined through copies by symmetry. Hops that looked far lower than the highest weren't climbed. No path was tried on which the atom stays behind in place of one of the sheet's, so a lower route may exist. The landings and the path were chosen on the coarser k-mesh. In choosing the deepest minimum, three more within 0.15 eV of the lowest were also compared on the finer one.", "lab_check": "The barriers are unchecked, as we found no measured one for a metal's passage through a known opening. Against related measurements, mostly on supported sheets or bulk crystals, r²SCAN+rVV10 missed two of our marks. Taking a top under the free atom's energy plus 0.3 eV as passable, it gave 4 of 5 reported outcomes (3 of them inferred with DFT's help), but not the only one that was blocked, Au at bilayer silica. For K on graphene it gave a binding 46% (0.46 eV) stronger, and a height just over 7% lower, than those on graphite, against marks of 25% and 7%. It met our marks on 6 bond lengths in graphene's holes (1.2% off on average; 4 are EXAFS fits of N-doped carbon powders) and on adatoms' sites and magnetism (5 of 6 right, but not Co's site).", "known_errors": "The search can miss a lower path or minimum. A second one, with other random starts and twice the effort, moved 5 of 58 random cases' barriers by over 0.1 eV: one down by 0.4 eV (53%), and four up by 8 to 14%. Another learned potential led DFT to a barrier over 0.1 eV lower in 2 of 27 (by 4 to 5%), and to such a deeper minimum in 1 of 28 (by 7% of its binding). Cells about twice as large moved 10 barriers by 0.05 eV on average (1.5% of their mean, but 45% of the smallest), and their binding energies by up to 7%, though the cases that depend most on the k-mesh weren't among them. In 4 cases VASP, on the same structures, differed by up to 0.02 eV in the barrier (at most 8%) and up to 0.13 eV in the binding energy (29% of that one).", "definitions": "A minimum counts if the guest has pulled none of the sheet's atoms from its place and lies within 3.6 Å of the defect's axis, or else only where no other was found. A landing is the lowest such one that an atom dropped from that side relaxed into, which can lie within the sheet, or at which the proposed paths stopped at over 2.9 Å from the middle on that side, if the way from there has the same top. A barrier is the path's top over that landing, so it leaves out the energy to get away again afterwards. The binding energy is the free atom's and the empty sheet's, less that of the deepest minimum that counts, which needn't lie on the path. A height is over the sheet's middle plane, as that lies about the atom. The solid metal is hcp Sc. An atom is out of its place if it has lost over half of its bonds or, except at a landing, if the guest has taken its site. Such exchanges weren't searched for, and can lie much deeper.", "doubts": ["Some of these results are doubtful; see the notes after them."], "empty_sheet": {"cell": "Ga32Se31", "unstrained_lattice_constant_A": 3.751, "faces_are_alike": false, "widest_straight_channel_radius_to_the_nuclei_A": 2.03, "cell_moment_muB": {"r²SCAN+rVV10": 0.0, "HSE06+rVV10": 0.0, "rev-vdW-DF2": 0.0, "RPBE": 0.0}, "highest_filled_and_lowest_empty_level_from_the_upper_vacuum_eV": {"r²SCAN+rVV10": [-5.81, -3.96], "HSE06+rVV10": [-6.02, -3.8]}, "about": "This is the lowest form that was found from starts near the plain cut. One whose atoms have hopped to other sites could be lower.", "largest_move_as_the_opening_relaxed_A": 0.32}, "free_atom_moment_muB": {"r²SCAN+rVV10": 1.0, "HSE06+rVV10": 1.0, "rev-vdW-DF2": 1.0, "RPBE": 1.0}, "outcome": "A trap lies on the path, out of which the atom has to climb about 2.1 eV in r²SCAN+rVV10, more than the barrier from above. On the way from below the atom meets a trap, out of which it has to climb about 2.1 eV in r²SCAN+rVV10, more than the barrier from that side. In r²SCAN+rVV10 the opening holds the atom 1.5 eV more tightly than the perfect sheet does, so getting away costs more than passing.", "energies": {"barrier_from_above_eV": {"r²SCAN+rVV10": 0.94, "HSE06+rVV10": 0.86, "rev-vdW-DF2": 0.91, "RPBE": 1.16}, "barrier_from_below_eV": {"r²SCAN+rVV10": 0.14, "HSE06+rVV10": 0.05, "rev-vdW-DF2": 0.48, "RPBE": 0.69}, "binding_energy_eV": {"r²SCAN+rVV10": 3.96, "HSE06+rVV10": 3.62, "rev-vdW-DF2": 3.71, "RPBE": 3.13}, "top_over_the_free_atom_eV": {"r²SCAN+rVV10": -3.03, "HSE06+rVV10": -2.76, "rev-vdW-DF2": -2.81, "RPBE": -1.98}, "deepest_minimum_over_the_solid_metal_eV": {"r²SCAN+rVV10": 0.23}, "top_over_the_solid_metal_eV": {"r²SCAN+rVV10": 1.17}, "deepest_minimum_over_an_adatom_on_the_perfect_sheet_eV": {"r²SCAN+rVV10": -1.48, "HSE06+rVV10": -1.43, "rev-vdW-DF2": -1.16, "RPBE": -1.12}, "top_over_an_adatom_on_the_perfect_sheet_eV": {"r²SCAN+rVV10": -0.54, "HSE06+rVV10": -0.57, "rev-vdW-DF2": -0.25, "RPBE": 0.03}}, "agreement": {"barrier_from_above": "The 4 functionals span 0.30 eV (32% of r²SCAN+rVV10's value), and agree on the sign.", "binding_energy": "The 4 functionals span 0.83 eV (21% of r²SCAN+rVV10's value), and agree on the sign.", "top_over_the_free_atom": "The 4 functionals span 1.05 eV (35% of r²SCAN+rVV10's value), and agree on the sign."}, "landing_from_above": {"height_A": 2.94, "nearest_neighbours_A": {"Ga": [2.65, 2.65, 2.96], "Se": [2.73, 2.73]}, "guest_hirshfeld_moment_muB": 0.56, "guest_bader_charge_e": 1.39, "largest_move_of_a_sheet_atom_A": 0.46, "cell_moment_muB": {"r²SCAN+rVV10": 1.0, "HSE06+rVV10": 1.0, "rev-vdW-DF2": 1.0, "RPBE": 1.0}, "highest_filled_and_lowest_empty_level_from_the_upper_vacuum_eV": {"r²SCAN+rVV10": [-4.74, -3.9], "HSE06+rVV10": [-5.02, -3.74]}}, "landing_from_below": {"height_A": -3.56, "nearest_neighbours_A": {"Se": [2.53, 2.54, 2.58], "Ga": [2.57]}, "guest_hirshfeld_moment_muB": 0.28, "guest_bader_charge_e": 1.54, "sheet_bonds_opened": ["Ga–Se from 2.46 to 3.00 Å", "Ga–Se from 2.46 to 3.52 Å"], "largest_move_of_a_sheet_atom_A": 0.81, "cell_moment_muB": {"r²SCAN+rVV10": 1.0, "HSE06+rVV10": 1.0, "rev-vdW-DF2": 1.0, "RPBE": 1.0}, "highest_filled_and_lowest_empty_level_from_the_upper_vacuum_eV": {"r²SCAN+rVV10": [-4.93, -4.39], "HSE06+rVV10": [-5.1, -4.32]}}, "top_of_the_path": {"height_A": -0.4, "nearest_neighbours_A": {"Se": [2.64, 2.7, 2.75], "Ga": [2.65, 2.84, 2.91, 2.91, 3.08]}, "guest_hirshfeld_moment_muB": 0.23, "guest_bader_charge_e": 1.59, "sheet_bonds_opened": ["Ga–Se from 2.50 to 4.13 Å", "Ga–Se from 2.46 to 3.32 Å", "Ga–Se from 2.50 to 4.33 Å", "Ga–Se from 2.46 to 3.94 Å"], "sheet_bonds_made": ["Ga–Ga from 3.21 to 2.35 Å", "Ga–Ga from 3.21 to 2.49 Å", "Ga–Se from 4.23 to 2.45 Å"], "largest_move_of_a_sheet_atom_A": 2.38, "cell_moment_muB": {"r²SCAN+rVV10": 1.0, "HSE06+rVV10": 1.0, "rev-vdW-DF2": 1.0, "RPBE": 1.0}, "highest_filled_and_lowest_empty_level_from_the_upper_vacuum_eV": {"r²SCAN+rVV10": [-4.98, -4.27], "HSE06+rVV10": [-5.16, -4.17]}, "energy_of_bending_the_sheet_alone_eV": 4.91}, "lower_minimum_with_an_atom_of_the_sheet_out_of_its_place": {"under_the_deepest_that_counts_eV": 1.41, "height_A": -1.5, "from_the_axis_A": 2.3, "nearest_neighbours_A": {"Se": [2.54, 2.54, 2.54], "Ga": [2.71]}, "sheet_bonds_opened": ["Ga–Se from 2.46 to 4.10 Å", "Ga–Se from 2.50 to 4.06 Å", "Ga–Se from 2.50 to 4.06 Å", "Ga–Se from 2.46 to 4.35 Å", "Ga–Se from 2.46 to 4.35 Å"], "sheet_bonds_made": ["Ga–Ga from 3.21 to 2.41 Å", "Ga–Ga from 3.21 to 2.41 Å", "Ga–Se from 4.18 to 2.43 Å", "Ga–Se from 4.18 to 2.43 Å"]}, "path": {"about": "From above to below, in r²SCAN+rVV10, without the finer mesh. Energies count from the landing from above, and the images' include the smearing's entropy.", "steps": [{"minimum_eV": 0.0, "height_A": 2.94, "nearest_neighbours_A": {"Ga": [2.65, 2.65, 2.96], "Se": [2.73, 2.73]}}, {"hop": "climbed", "top_eV": 0.55, "images_height_A": [2.94, 3.12, 2.98, 2.84, 2.31, 1.8], "images_eV": [0.0, 0.2, 0.04, 0.32, 0.55, 0.02], "images_cell_moment_muB": [1.0, 1.0, 1.0, 1.0, 1.0, 1.0], "its_dips_relaxed": [{"minimum_eV": 0.0, "height_A": 2.94, "nearest_neighbours_A": {"Ga": [2.65, 2.65, 2.97], "Se": [2.72, 2.73]}}]}, {"minimum_eV": 0.02, "height_A": 1.8, "nearest_neighbours_A": {"Se": [2.68, 2.69], "Ga": [2.83, 2.89, 2.9, 2.92]}}, {"hop": "climbed", "top_eV": 0.57, "images_height_A": [1.8, 1.4, 0.91, 0.56, 0.41], "images_eV": [0.02, 0.28, 0.42, 0.57, 0.56], "images_cell_moment_muB": [1.0, 1.0, 1.0, 1.0, 1.0]}, {"minimum_eV": 0.56, "height_A": 0.41, "nearest_neighbours_A": {"Ga": [2.58, 2.58, 2.87, 2.87, 2.89, 2.95], "Se": [2.82]}}, {"hop": "climbed", "top_eV": 0.57, "images_height_A": [0.41, 0.27, 0.06, 0.02, 0.04, 0.16, 0.35], "images_eV": [0.56, 0.57, 0.34, 0.29, 0.3, 0.35, 0.18], "images_cell_moment_muB": [1.0, 1.0, 1.0, 1.0, 1.0, 1.0, 1.0], "its_dips_relaxed": [{"minimum_eV": 0.28, "height_A": 0.03, "nearest_neighbours_A": {"Ga": [2.58, 2.58, 2.65, 2.65, 2.65, 2.81], "Se": [2.66]}}]}, {"minimum_eV": 0.18, "height_A": 0.35, "nearest_neighbours_A": {"Ga": [2.49, 2.49, 2.69, 2.7, 2.97], "Se": [2.92, 3.08, 3.09]}}, {"hop": "climbed", "top_eV": 0.71, "images_height_A": [0.35, -0.15, -0.4, -0.91, -0.94, -0.99, -0.89, -1.46, -1.5], "images_eV": [0.18, 0.37, 0.71, 0.07, -0.4, -0.27, -0.47, -0.76, -1.41], "images_cell_moment_muB": [1.0, 1.0, 1.0, 1.0, 1.0, 1.0, 1.0, 1.0, 1.0], "its_dips_relaxed": [{"minimum_eV": -0.57, "height_A": -0.89, "nearest_neighbours_A": {"Se": [2.58, 2.58, 2.6, 2.81], "Ga": [2.86]}}]}, {"minimum_eV": -1.41, "height_A": -1.5, "nearest_neighbours_A": {"Se": [2.54, 2.54, 2.54], "Ga": [2.71]}}, {"hop": "climbed", "top_eV": 0.67, "images_height_A": [-1.5, -1.8, -2.26, -3.31, -3.46, -3.56], "images_eV": [-1.41, -1.12, -0.55, 0.51, 0.67, 0.58], "images_cell_moment_muB": [1.0, 1.0, 1.0, 1.0, 1.0, 1.0]}, {"minimum_eV": 0.58, "height_A": -3.56, "nearest_neighbours_A": {"Se": [2.53, 2.54, 2.58], "Ga": [2.57]}}], "crosses_this_far_from_the_axis_A": 0.2}, "structures": {"about": "Cartesian positions in Å, from r²SCAN+rVV10, of the guest and of 24 of the sheet's atoms about its way.", "cell": [[15.003, 0.0, 0.0], [-7.501, 12.993, 0.0], [0.0, 0.0, 19.0]], "empty": ["Ga -1.61 0.93 1.16", "Ga -1.81 1.04 -1.29", "Se 0.00 0.00 -2.59", "Se -1.82 3.13 2.33", "Se -1.87 3.25 -2.37", "Ga 1.85 -5.37 1.24", "Ga 0.00 -1.85 1.16", "Ga 0.00 -2.09 -1.29", "Se 1.80 -3.14 2.33", "Se 1.88 -3.25 -2.37", "Ga 1.61 0.93 1.16", "Ga 1.81 1.04 -1.29", "Se 3.62 0.01 2.33", "Se 3.75 -0.01 -2.37", "Se 1.82 3.13 2.33", "Se 1.87 3.25 -2.37", "Ga 3.75 -2.16 1.22", "Ga 3.76 -2.17 -1.21", "Se -3.62 0.01 2.33", "Se -3.75 -0.01 -2.37", "Ga -3.75 -2.16 1.22", "Ga -3.76 -2.17 -1.21", "Se -1.80 -3.14 2.33", "Se -1.88 -3.25 -2.37"], "landing_from_above": ["Sc 0.98 -0.57 2.84", "Ga -1.26 0.73 1.39", "Ga -1.72 0.99 -1.05", "Se 0.03 -0.02 -2.54", "Se -1.78 3.15 2.37", "Se -1.85 3.18 -2.25", "Ga 1.83 -5.44 1.21", "Ga -0.31 -1.99 1.01", "Ga -0.05 -2.20 -1.40", "Se 1.77 -3.13 2.36", "Se 1.90 -3.28 -2.43", "Ga 1.57 1.26 1.01", "Ga 1.87 1.14 -1.40", "Se 3.60 0.03 2.36", "Se 3.79 0.00 -2.43", "Se 1.90 3.30 2.36", "Se 1.87 3.34 -2.50", "Ga 3.71 -2.15 1.20", "Ga 3.72 -2.15 -1.24", "Se -3.61 -0.03 2.37", "Se -3.68 0.01 -2.25", "Ga -3.78 -2.17 1.24", "Ga -3.75 -2.20 -1.20", "Se -1.90 -3.29 2.36", "Se -1.96 -3.29 -2.50"], "landing_from_below": ["Sc 0.18 -2.30 -3.31", "Ga -1.12 0.79 1.31", "Ga -1.77 1.00 -1.08", "Se 0.05 0.14 -2.65", "Se -1.78 3.13 2.37", "Se -1.83 3.17 -2.27", "Ga 1.83 -5.29 1.14", "Ga -0.40 -1.79 1.64", "Ga -0.01 -2.17 -0.75", "Se 1.71 -3.12 2.33", "Se 2.36 -3.56 -2.94", "Ga 1.52 1.18 1.11", "Ga 1.94 1.15 -1.33", "Se 3.52 0.05 2.17", "Se 3.80 0.00 -2.48", "Se 1.88 3.28 2.36", "Se 1.90 3.33 -2.47", "Ga 3.56 -2.13 1.07", "Ga 3.75 -2.20 -1.38", "Se -3.60 0.02 2.33", "Se -3.71 -0.01 -2.23", "Ga -3.80 -2.18 1.37", "Ga -3.81 -2.15 -1.08", "Se -2.05 -3.34 2.64", "Se -2.03 -3.30 -2.44"], "top_of_the_path": ["Sc 1.49 -1.44 -0.43", "Ga -0.73 1.24 1.13", "Ga -1.61 1.06 -1.15", "Se 0.19 -0.09 -2.38", "Se -1.71 3.16 2.38", "Se -1.79 3.19 -2.44", "Ga 1.91 -5.43 1.12", "Ga -1.89 -0.64 1.93", "Ga -1.05 -2.10 -0.06", "Se 1.70 -3.06 1.78", "Se 1.98 -3.24 -2.30", "Ga 1.75 1.28 0.99", "Ga 2.06 1.21 -1.47", "Se 3.57 0.01 2.18", "Se 3.92 -0.04 -2.58", "Se 2.00 3.32 2.28", "Se 1.97 3.36 -2.54", "Ga 3.85 -2.19 1.09", "Ga 4.03 -2.23 -1.41", "Se -4.18 -0.34 2.75", "Se -3.62 -0.03 -2.17", "Ga -4.11 -2.38 1.36", "Ga -3.89 -2.20 -1.07", "Se -2.03 -3.25 2.40", "Se -1.91 -3.23 -2.08"]}, "notes_on_the_results": {"doubts": ["The finer k-mesh moved r²SCAN+rVV10's barrier from 0.71 to 0.94 eV, so it probably depends on the cell's size too."]}, "run_times": ["relaxation with r²SCAN+rVV10 in our DFT code (4 atoms): 10 s on 8 vCPUs (AMD EPYC).", "starting structures, relaxed by the learned potential PET-MAD-S 1.6 (63 atoms): 33 s on 4 vCPUs (AMD EPYC).", "r²SCAN+rVV10 relaxations in our DFT code, with searches for lower electronic states, 31 runs (63 to 64 atoms): 45 to 308 s each on 16 vCPUs (AMD EPYC, AMD EPYC 9755, Intel Xeon, Intel Xeon 6975P-C).", "a search for resting places and paths, by the learned potential PET-MAD-S 1.6 (64 atoms): 993 s on 8 vCPUs (Intel Xeon).", "r²SCAN+rVV10 climbing elastic band in our DFT code, with a search for lower electronic states at its top, 6 runs (64 atoms): 671 to 4,067 s each on 16 vCPUs (AMD EPYC, Intel Xeon).", "single points in our DFT code, with searches for lower electronic states, by r²SCAN+rVV10, rev-vdW-DF2, RPBE, 8 runs (1 to 64 atoms): 42 to 552 s each on 16 vCPUs (AMD EPYC, AMD EPYC 9755, Intel Xeon 6975P-C).", "HSE06+rVV10 single point in our DFT code, started from r²SCAN+rVV10's, with searches for lower electronic states, 3 runs (64 atoms): 24 to 27 s each on one H100.", "single points in our DFT code, with searches for lower electronic states, by r²SCAN+rVV10 (63 atoms): 190 s on 16 vCPUs (AMD EPYC 9755).", "HSE06+rVV10 single point in our DFT code, started from r²SCAN+rVV10's, with searches for lower electronic states, 2 runs (1 to 63 atoms): 17 to 31 s each on one H200.", "r²SCAN+rVV10 relaxation of the solid metal in our DFT code (2 atoms): 19 s on 8 vCPUs (AMD EPYC)."]}